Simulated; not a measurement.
{"formula": "NdCoH6", "space_group": "R-3m", "property": "band gap", "method": {"name": "HSE06, without phonons or spin–orbit coupling", "program": "our DFT code", "known_error": "In our tests on eight compounds of Cr, Fe, Co or Ni without moments, HSE06's gap was always wider than the measured one, by 0.5 to 2.3 eV, about as much as it lay above plain r²SCAN's."}, "notes": ["If this gap lies between the filled and the empty d levels of Co, HSE06 may overstate it, since in pyrite it sets such levels over 1 eV farther apart than GW does (Zhang and Jiang, 2021, Front. Chem. 9, 747972).", "Real 4f levels can lie within the gap, and absorb light below it.", "Coordinates of k are in the reciprocal axes of the conventional cell.", "The remaining notes are on the crystal's structure and ground state.", "Nd is calculated as trivalent, with its 4f electrons held in the core, so their moment and levels are left out. Its PAW file is pslibrary's, regenerated with an added f projector that was set by agreement with VASP."], "structure": {"cell": {"a": 4.439, "c": 11.259}, "sites": [["Nd", "3a", 0, 0, 0], ["Co", "3b", 0, 0, 0.5], ["H", "18h", 0.1688, 0.8312, 0.2399]], "relaxed_in": "r²SCAN", "starting_structure": "a calculated one from the Alexandria database"}, "values": {"band_gap_eV": 2.73, "gap_type": "indirect", "valence_top_at": "Γ", "conduction_bottom_at": "zone-boundary point k = (0, 0.5, 1)", "least_direct_gap_eV": 3.49, "least_direct_gap_at": "zone-boundary point k = (0, 0.5, 1)"}, "ground_state": {"method": "r²SCAN", "program": "our DFT code", "energy_above_hull_meV_per_atom": 0, "band_gap_eV": 2.04, "magnetic_order_without_4f_moments": "none"}, "run_times": {"this_property": ["Our DFT code, HSE06 single point with band energies (8 atoms, 5×5×5 k-mesh, bands at 5 k-points): 36 s on 16 vCPUs (Intel Xeon)."]}}